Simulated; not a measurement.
{"formula": "Ta2O5", "space_group": "C2/c", "property": "point defect", "of": {"defect": "Ce on Ta's site"}, "method": {"name": "DD-RSH-CAM supercell at one k-point, with the atoms relaxed from where r²SCAN left them after a search in PBEsol, and corrected for its size, with r²SCAN's changes of energy in a larger supercell of 168 atoms", "program": "VASP 6.6.1, with our DFT code for the band gap and the permittivities, and pydefect 0.10.1 for the correction", "known_error": "Levels of a 4f shell weren't checked against measurement, but in r²SCAN Eu's lay 1.1 and 2.9 eV nearer the valence band, in two crystals, than an empirical model of spectra puts them; those tests had no larger supercell and no relaxation in the hybrid. This method failed a later check on impurities of many sorts, though it would have passed without the cases in Ge. It missed 6 of 24 measured levels, and we allowed at most a fifth. With each missed one put at a band edge, it was off by 19% of the gap on average, and a guess of mid-gap by 28%. That leaves out 82 more, which it hadn't settled or hadn't been run for. Of the 17 in hosts other than Ge it missed 3, and was off by 14%, against that guess's 25%."}, "notes": ["Charges from +1 to −2 were calculated, in a supercell of 70 atoms whose images lie 9.7 Å apart. There, at one mean-value k-point, away from Γ, VASP relaxed 30 defect structures with PBEsol, and then, with r²SCAN, the best at each charge that the defect held. A relaxation stops, often at its first step in the second functional, once it is predicted to gain under 4 meV more in the first or 8 meV in the second, and that gain is counted. One that runs out of steps may have up to 50 meV left. The size correction (after Kumagai and Oba) uses a static permittivity of 20 to 47 by axis.", "VASP then relaxed the perfect cell and four of the defect's structures in DD-RSH-CAM, on the same lattice. The perfect cell's atoms moved by up to 0.07 Å, which gained 0.40 eV, and the defect's structures were given the same moves beforehand. The valence-band top is the perfect cell's highest level, moved by r²SCAN's step from its k-point to the true top. The gap of 5.71 eV is DD-RSH-CAM's by our DFT code on r²SCAN's structure, plus the 0.03 eV by which relaxing widened it at the cell's k-point. These values leave out spin–orbit coupling, which narrows the ground state's gap by 0.04 eV. DD-RSH-CAM's share of exact exchange falls from 100% at short range to 20% at long range, which is the inverse of the crystal's electronic permittivity, and is half way between at 0.3 Å. Where a band edge is made of d levels whose shell isn't full, DD-RSH-CAM's gap can be far too wide: by 1 to 3 eV in the monoxides from MnO to NiO (Liu et al., 2020, J. Phys.: Condens. Matter 32, 015502). In our tests it is 0.7 eV too wide in TiO₂, whose shell is empty, and in LiCoO₂, whose cobalt has no moment, it is 6.5 eV where HSE06 gives 4.2.", "Where Ce has a partly filled d or f shell, its levels are less sure, since its starting structures and spins come from semilocal functionals, and a hybrid too can misplace such a shell. Spin–orbit coupling is left out, though it is strong in the f shell of Ce.", "This Ce has no valence electron left to give once the defect's charge is −1, so at +1 the further holes are on the host's atoms. Only the nearest neighbours are listed, so longer bonds may be left out.", "The remaining notes are on the crystal's structure and ground state.", "In a wide-gap oxide of Ti, V, Nb, Ta, Mo or W, the gap in r²SCAN is typically 0 to 15% below the measured edge of absorption, by our tests."], "caution": "Some of these results are doubtful; see the notes after them.", "structure": {"cell": {"a": 12.82, "b": 4.867, "c": 5.534, "beta": 103.83}, "sites": [["Ta", "8f", 0.1403, 0.2463, 0.2653], ["O", "4e", 0, 0.1032, 0.25], ["O", "8f", 0.1103, 0.4452, 0.975], ["O", "8f", 0.2049, 0.0707, 0.6276]], "relaxed_in": "r²SCAN", "starting_structure": "a calculated one from the Open Quantum Materials Database"}, "values": {"host_band_gap_eV": 5.71, "stable_charges": [1, 0, -1, -2], "transition_levels": [{"charges": "+1/0", "above_valence_band_eV": 1.66, "below_conduction_band_eV": 4.05}, {"charges": "0/-1", "above_valence_band_eV": 1.73, "below_conduction_band_eV": 3.98}, {"charges": "-1/-2", "above_valence_band_eV": 4.29, "below_conduction_band_eV": 1.42}], "capture_of_a_carrier": {"charge_before": 0, "captures": "electron", "zero_phonon_line_eV": 3.98, "relaxation_energy_eV": 1.72, "mean_phonon_energy_meV": 52, "huang_rhys_factor": 33.0, "classical_barrier_to_nonradiative_capture_eV": 0.74, "emission_peak_if_radiative_eV": 2.26, "emission_width_at_300_K_eV": 0.81}}, "ground_state": {"method": "r²SCAN", "program": "our DFT code", "energy_above_hull_meV_per_atom": 0, "magnetic_order": "none"}, "notes_on_the_results": {"notes": ["With r²SCAN, VASP also relaxed the states that are stable or nearly so in a larger supercell, of 168 atoms whose images lie 12.8 Å apart, and corrected them likewise. That changed their energies by +0.08 eV at +1, −0.01 eV at 0, −0.01 eV at −1 and +0.03 eV at −2. DD-RSH-CAM wasn't run in that cell, and its energies at those charges are given the same changes.", "As the Fermi level rises through the gap, the defect's charge goes from +1 to 0, then −1, then −2. (+1/0) lies 1.66 eV above the valence-band top and 4.05 eV below the conduction-band bottom. (0/−1) lies 1.73 eV above the valence-band top and 3.98 eV below the conduction-band bottom. (−1/−2) lies 4.29 eV above the valence-band top and 1.42 eV below the conduction-band bottom.", "Counting from the valence-band top, the study from r²SCAN's energies, in HSE06's gap of 4.7 eV, has (+1/−1) at 0.90 eV; (−1/−2) at 3.85 eV. That puts (+1/−1) 3.79 eV and (−1/−2) 0.84 eV below HSE06's conduction-band bottom.", "At a charge of −1, it has 6 O at 2.02 to 2.36 Å, where Ta had 6 O at 1.82 to 2.15 Å. At a charge of −2, with one unpaired electron and 98% of the atoms' spin on one Ce, it has 6 O at 2.17 to 2.50 Å, where Ta had 6 O at 1.82 to 2.15 Å. At a charge of 0, with one unpaired electron and 78% of the atoms' spin on one O, it has 6 O at 2.07 to 2.35 Å, where Ta had 6 O at 1.82 to 2.15 Å. At a charge of +1, it has 6 O at 2.04 to 2.46 Å, where Ta had 6 O at 1.82 to 2.15 Å, and lies 0.4 Å off the site, and one O atom has moved 0.8 Å off its site, and two O have formed a bond of 1.44 Å.", "The defect's own relaxation in DD-RSH-CAM gained 0.07 eV at +1, 0.08 eV at 0, 0.02 eV at −1 and 0.12 eV at −2.", "At a charge of 0 the defect can capture an electron from the conduction-band bottom, which frees 3.98 eV. The atoms then move, by 3.7 amu^½ Å in mass-weighted distance, and give 1.72 eV to phonons, so the emission peaks at 2.26 eV. Of that relaxation, 0.34 eV is the correction for the cell's size, mostly for the ions' polarisation beyond it. The motion and its forces are only those within the cell. By the forces that set off that motion, the phonons' mean energy is 52 meV, and so the Huang–Rhys factor is 33. That makes the band 0.71 eV wide at half its height in the cold, and 0.81 eV at 300 K. The two states' parabolas cross 0.74 eV up, which is the classical barrier to capture without light. Any error in DD-RSH-CAM's gap passes into these energies. Stiff modes rule the phonons' mean energy, so the Huang–Rhys factor is a lower bound. This isn't the light of a transition within Ce's own d or f shells, which wasn't calculated. This hybrid's light wasn't checked against measurement.", "The charge 0 is stable by only 0.04 eV, which is within this method's error, so it may not be stable at all.", "The functionals r²SCAN, HSE06 and DD-RSH-CAM agree that this defect can turn positive (a donor level) or negative (an acceptor level), but not on its charges: in r²SCAN and HSE06 it is stable at a charge of +1, −1 and −2; in DD-RSH-CAM at +1, 0, −1 and −2. A level counts here however deep it is, and needn't dope the crystal. Of the levels that can be compared, (−1/−2) differs most: r²SCAN, HSE06 and DD-RSH-CAM put it 82%, 77% and 75% of the way up their gaps, and differ by 7% of the gap. These results aren't independent: each hybrid starts from r²SCAN's structures and spins and tries no other charge, and r²SCAN takes HSE06's band edges.", "Across a series of dopants on Ta's site in this crystal, r²SCAN, HSE06 and DD-RSH-CAM mostly agree on the trend of the levels that all three give as values. Among 12 dopants, 37 pairs of those levels have the same charges and lie at least 5% of the gap apart in some functional, and all three put 31 of these pairs in the same order. That leaves out any level that one of them doesn't settle, on which they may agree less. On whether a dopant can turn positive, negative, both or neither anywhere in the gap, they agree for 11 of the 12 whose stable charges all three give."]}, "run_times": {"this_property": ["Our DFT code, r²SCAN DFPT permittivity and Born charges with their ground state (14 atoms, 60 k-points, further k-points of its own for the field's response): 9 s on 16 vCPUs (Intel Xeon).", "Our DFT code, RPA@r²SCAN dielectric matrix at one q-point with its ground state (14 atoms, 6 k-points, 699 empty bands, 150 eV screening cutoff): 12 s on 16 vCPUs (AMD EPYC).", "Our DFT code, DD-RSH-CAM single point (14 atoms, 36 k-points): 28 s on 16 vCPUs (AMD EPYC).", "Our DFT code, DD-RSH-CAM's screened stand-in single point with band energies (14 atoms, 36 k-points, bands at 7 k-points): 66 s on 16 vCPUs (AMD EPYC).", "Our DFT code, r²SCAN single point (14 atoms, 60 k-points): 4 s on 4 vCPUs (AMD EPYC).", "Our DFT code, HSE06 single point with band energies (14 atoms, 36 k-points, bands at 7 k-points): 61 s on 16 vCPUs (AMD EPYC).", "Our DFT code, r²SCAN single point with band energies (14 atoms, 120 k-points, bands at 4 k-points): 8 s on 4 vCPUs (AMD EPYC).", "Our DFT code, r²SCAN DFPT Γ-point phonons, permittivity and Born charges with their ground state (14 atoms, 60 k-points, further k-points of its own for the field's response): 23 s on 16 vCPUs (AMD EPYC).", "pydefect, finite-size charge corrections, 47 runs: 1 to 4 s each on 4 vCPUs, summing to 1.8 min.", "Its runs, timed or not, include those on the perfect crystal, and the semilocal search for the defect's structures."]}}